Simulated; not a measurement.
{"formula": "Y5Sn11", "space_group": "Immm", "property": "relaxed structure and formation energy", "method": {"name": "r²SCAN", "program": "dft", "known_error": "On alloys and other crystals with few anions or none in our tests, it missed measured formation enthalpies by 0.05 eV per atom and volumes by 1.5% on average. Its competing phases and elements may have used any of our builds. Put on one zero, their energies agreed within 0.13 meV per atom in nine of ten, but about one magnetic run in fifty ended in another state."}, "notes": ["A learned potential took the relaxation's first steps, and DFT finished it. No distortion of lower symmetry was looked for, except any that an order of spins or orbitals brings, so the crystal may be unstable against one.", "The values with spin–orbit coupling rest on a further run, with no atom moved. All the others leave it out.", "The hull is built from a list of measured and predicted phases of these elements, in the same method. Most of those were relaxed by a learned potential and then loosely by DFT, which in a few left the potential's cell as it was.", "In our tests the cohesive energies of 22 transition metals missed by 0.4 eV per atom on average, and a compound carries its elements' errors in proportion.", "The states at the Fermi level are averaged over about 0.1 eV.", "A label such as Y1 counts that element's sites, in the structure's order.", "The formation energy is relative to hcp Y (ferromagnetic in r²SCAN, unlike the real metal; the moments lower that metal by about 40 meV per Y atom) and grey Sn.", "Our list of phases has no other structure of this formula, so none was compared.", "r²SCAN puts grey tin, the reference for Sn, about 0.1 eV per atom too far below white tin, the metal (against the real difference in Mehl et al., arXiv:2010.07168). So a metal's formation energy can be about 0.1 eV too high for each Sn atom, as our fit to measured intermetallics also finds, with a wide scatter. That changes its energy above the hull only where elemental Sn is a competing phase."], "structure": {"cell": {"a": 4.359, "b": 4.421, "c": 43.426}, "sites": [["Y", "2a", 0, 0, 0], ["Y", "4i", 0, 0, 0.3843], ["Y", "4j", 0.5, 0, 0.3072], ["Sn", "2c", 0.5, 0.5, 0], ["Sn", "4i", 0, 0, 0.132], ["Sn", "4i", 0, 0, 0.2489], ["Sn", "4j", 0.5, 0, 0.0595], ["Sn", "4j", 0.5, 0, 0.1782], ["Sn", "4j", 0.5, 0, 0.4411]], "relaxed_in": "r²SCAN", "before_relaxation": {"source": "a guess, made by putting other elements into another crystal's structure, and relaxing or resizing it with learned potentials", "space_group": "Immm", "cell": {"a": 4.339, "b": 4.438, "c": 43.36}, "sites": [["Y", "2a", 0, 0, 0], ["Y", "4i", 0, 0, 0.383], ["Y", "4j", 0.5, 0, 0.3072], ["Sn", "2c", 0.5, 0.5, 0], ["Sn", "4i", 0, 0, 0.1323], ["Sn", "4i", 0, 0, 0.2493], ["Sn", "4j", 0.5, 0, 0.0603], ["Sn", "4j", 0.5, 0, 0.1793], ["Sn", "4j", 0.5, 0, 0.4403]]}}, "values": {"formation_energy_eV_per_atom": -0.589, "energy_above_hull_meV_per_atom": 10, "cohesive_energy_eV_per_atom": 4.12, "band_gap_eV": 0.0, "states_at_fermi_level_per_eV_per_atom": 0.4, "unenhanced_sommerfeld_coefficient_mJ_per_K2_per_mol_of_atoms": 0.95, "density_g_per_cm3": 6.95, "volume_Å3_per_atom": 26.15, "magnetic_order": "none", "formation_energy_with_spin_orbit_eV_per_atom": -0.59, "band_gap_with_spin_orbit_eV": 0.0, "states_at_fermi_level_with_spin_orbit_per_eV_per_atom": 0.41, "dimensions_of_bonding": 3, "is_polar": false, "nearest_neighbours_Å": {"Sn–Sn": 2.96, "Y–Sn": 3.1}, "neighbours": {"Y1": "12 Sn (4 at 3.10 and 8 at 3.38 Å) [cuboctahedron]", "Y2 and Y3": "10 Sn at 3.17 to 3.50 Å", "Sn1": "4 Y at 3.10 Å and 8 Sn (4 at 3.36 and 4 at 3.40 Å) [cuboctahedron]", "Sn2 and Sn5": "2 Sn at 2.96 Å and 6 Y at 3.17 to 3.50 Å", "Sn3": "4 Sn at 3.11 Å and 4 Y (2 at 3.29 and 2 at 3.34 Å)", "Sn4 and Sn6": "6 Sn at 3.10 to 3.40 Å and 4 Y at 3.29 to 3.38 Å"}, "shortest_distances_of_other_pairs_Å": {"Y–Y": 4.0}, "lowest_mixture_of_other_formulas": [{"formula": "YSn2", "space_group": "Cmcm", "share_of_atoms": 0.562, "formation_energy_eV_per_atom": -0.639, "structure_is_from": "the Materials Project"}, {"formula": "Y2Sn5", "space_group": "Pmmn", "share_of_atoms": 0.438, "formation_energy_eV_per_atom": -0.549, "structure_is_by_analogy": true}], "energy_above_that_mixture_meV_per_atom": 10}, "notes_on_the_results": {"notes": ["The relaxed crystal is itself among the listed phases, one built by analogy with a form of Dy₅Sn₁₁.", "No lower state came from starting with parallel spins."]}, "run_times": {"relaxation_and_ground_state": ["The learned potential PET-MAD, first guess at the structure, which DFT may not use (16 atoms): 16 s on 4 vCPUs (AMD EPYC).", "r²SCAN single point, 2 runs (16 atoms): 18 s (81 k-points, light settings) and 33 s (48 k-points, spin-polarised) on 4 vCPUs (AMD EPYC).", "r²SCAN single point, 3 runs (16 atoms): from 9 s (81 k-points, spin-polarised, light settings) to 17 s (240 k-points) on 16 vCPUs (AMD EPYC), summing to 37 s.", "r²SCAN relaxation (16 atoms, 144 k-points, 5 steps): 21 s on 16 vCPUs (AMD EPYC).", "r²SCAN single point with band energies (16 atoms, 121 k-points, bands at 122 k-points): 23 s on 16 vCPUs (AMD EPYC).", "r²SCAN single point with density of states (16 atoms, 49 k-points, 392-point k-mesh for the density of states): 14 s on 16 vCPUs (AMD EPYC).", "r²SCAN+SOC single point with density of states (16 atoms, 49 k-points, 392-point k-mesh for the density of states): 58 s on 16 vCPUs (AMD EPYC).", "Together these used 45 vCPU-minutes."]}}